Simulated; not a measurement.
{"formula": "Co(SCN)2", "space_group": "C2/m", "property": "infrared spectrum", "method": {"name": "r²SCAN+rVV10, from the harmonic vibrations at Γ and the Born charges, with those charges from Berry phases, and with the electronic permittivity in PBEsol+U (U = 3.32 eV on Co)", "program": "dft", "known_error": "In our tests of r²SCAN on 200 measured infrared and Raman lines of 41 crystals, half of the frequencies were within 1.6% and nine in ten within 7%, soft ones worst, but no intensity was compared with a measurement; none of those tests was on a magnet."}, "notes": ["By symmetry, the optical modes are 6Ag + 3Bg, seen in Raman spectra alone; and 3Au + 6Bu, seen in infrared spectra alone.", "Only a few kinds of bond are examined in naming a mode's motion, so it may also stretch others.", "The lines are at their harmonic, transverse frequencies. Stability away from Γ wasn't calculated. Intensities are areas, averaged over directions and for a mole of the formula as it's written. A relative one has the largest as 100, and is null where symmetry forbids the line. Brackets give the direction of the field that is absorbed. Only the main shares of the kinetic energy are given.", "The remaining notes are on the crystal's structure and ground state.", "Without a U, the gap in r²SCAN+rVV10 of a compound with moments on an open d shell can be several times too narrow.", "r²SCAN+rVV10 can choose the wrong magnetic order, or give one to a crystal that really has none."], "caution": "Some of these results are doubtful; see the notes after them.", "structure": {"cell": {"a": 10.202, "b": 3.589, "c": 5.943, "beta": 105.62}, "sites": [["Co", "2a", 0, 0, 0], ["C", "4i", 0.2344, 0, 0.79], ["N", "4i", 0.1316, 0, 0.8404], ["S", "4i", 0.3847, 0, 0.7383]], "relaxed_in": "r²SCAN+rVV10", "starting_structure": "a measured one from the Crystallography Open Database"}, "values": {"infrared_active_lines": 9, "strongest_line_cm-1": 2185, "its_intensity_km_per_mol": 1082, "total_intensity_km_per_mol": 1622, "highest_polar_longitudinal_frequency_cm-1": 2198, "lines": [{"frequency_cm-1": 15, "symmetry": "Bg", "relative_intensity": null, "raman_active": true, "kinetic_energy": "S 91%", "motion": "shifts SCN groups"}, {"frequency_cm-1": 183, "symmetry": "Au (∥ b)", "relative_intensity": 3, "raman_active": false, "kinetic_energy": "S 50%, Co 45%"}, {"frequency_cm-1": 184, "symmetry": "Bu (⊥ b)", "relative_intensity": 7, "raman_active": false, "kinetic_energy": "S 51%, Co 45%"}, {"frequency_cm-1": 206, "symmetry": "Ag", "relative_intensity": null, "raman_active": true, "kinetic_energy": "S 65%, N 30%", "motion": "turns SCN groups"}, {"frequency_cm-1": 223, "symmetry": "Ag", "relative_intensity": null, "raman_active": true, "kinetic_energy": "S 67%, N 17%, C 16%", "motion": "shifts SCN groups"}, {"frequency_cm-1": 237, "symmetry": "Bg", "relative_intensity": null, "raman_active": true, "kinetic_energy": "N 70%, C 25%", "motion": "turns SCN groups"}, {"frequency_cm-1": 290, "symmetry": "Au (∥ b)", "relative_intensity": 0, "raman_active": false, "kinetic_energy": "N 35%, C 35%, Co 19%", "motion": "turns SCN groups"}, {"frequency_cm-1": 300, "symmetry": "Bu (⊥ b)", "relative_intensity": 3, "raman_active": false, "kinetic_energy": "N 39%, C 29%, Co 21%", "motion": "turns SCN groups"}, {"frequency_cm-1": 317, "symmetry": "Ag", "relative_intensity": null, "raman_active": true, "kinetic_energy": "N 45%, S 29%, C 25%", "motion": "shifts SCN groups"}, {"frequency_cm-1": 399, "symmetry": "Bu (⊥ b)", "relative_intensity": 1, "raman_active": false, "kinetic_energy": "Co 47%, C 23%, S 22%"}, {"frequency_cm-1": 454, "symmetry": "Bg", "relative_intensity": null, "raman_active": true, "kinetic_energy": "C 67%, N 29%", "motion": "bends SCN groups"}, {"frequency_cm-1": 454, "symmetry": "Ag", "relative_intensity": null, "raman_active": true, "kinetic_energy": "C 70%, N 24%", "motion": "bends SCN groups"}, {"frequency_cm-1": 456, "symmetry": "Au (∥ b)", "relative_intensity": 0, "raman_active": false, "kinetic_energy": "C 51%, N 45%", "motion": "bends SCN groups"}, {"frequency_cm-1": 471, "symmetry": "Bu (⊥ b)", "relative_intensity": 18, "raman_active": false, "kinetic_energy": "N 36%, C 36%, Co 17%", "motion": "bends SCN groups"}, {"frequency_cm-1": 821, "symmetry": "Bu (⊥ b)", "relative_intensity": 16, "raman_active": false, "kinetic_energy": "N 40%, S 32%, C 25%", "motion": "stretches C–S"}, {"frequency_cm-1": 830, "symmetry": "Ag", "relative_intensity": null, "raman_active": true, "kinetic_energy": "N 41%, S 33%, C 26%", "motion": "stretches C–S"}, {"frequency_cm-1": 2185, "symmetry": "Bu (⊥ b)", "relative_intensity": 100, "raman_active": false, "kinetic_energy": "C 58%, N 42%", "motion": "stretches C–N"}, {"frequency_cm-1": 2199, "symmetry": "Ag", "relative_intensity": null, "raman_active": true, "kinetic_energy": "C 58%, N 42%", "motion": "stretches C–N"}]}, "ground_state": {"method": "r²SCAN+rVV10", "program": "dft", "energy_above_hull_meV_per_atom": 360, "magnetic_order": "antiferromagnetic", "kind_of_order_is_decided_in_this_method": false}, "notes_on_the_results": {"notes": ["HSE06 gave no electronic permittivity. The response to a field didn't converge with the k-points of our usual mesh, and no finer one was run. So PBEsol stood in for HSE06, with a U of 3.32 eV on Co. In our tests PBEsol+U's value was 8 to 34% above HSE06's in seven magnets, and 81% in one with a narrow gap, so it doesn't compare well with another crystal's in HSE06.", "The Born charges, as means over directions and each element's atoms, are 0.51 for Co, 0.83 for C, −0.51 for N and −0.57 for S. A line's dipole needn't follow from the mean Born charges, since their principal values run from −1.46 to 1.69 for Co, from −0.07 to 2.54 for C, from −1.43 to 0.12 for N and from −1.28 to 0.02 for S.", "The lowest vibration at Γ, at 15 cm⁻¹, is too near zero to tell whether the crystal would distort.", "The remaining notes are on the crystal's structure and ground state.", "Its volume ends 10% smaller than in the measured structure from which it began. The calculation leaves out thermal and zero-point expansion.", "An atom of Co has a shortest bond of 1.84 Å, against 2.03 in the starting structure. So it may have ended in a lower spin state than the real crystal's, and then the structure, moments and gap aren't the real one's.", "The magnetic order is undecided, since the lowest states are too close to rank with confidence."]}, "run_times": {"this_property": ["r²SCAN+rVV10 finite-difference Γ-point phonons with their ground state (14 atoms, 225 k-points, spin-polarised): 31 min on 16 vCPUs (AMD EPYC).", "r²SCAN+rVV10 single point with Berry-phase polarisation, 15 runs (14 atoms, 11×11×11 k-mesh, spin-polarised): 4.5 to 10 min each on 16 vCPUs (AMD EPYC), summing to 1.8 h.", "HSE06 single point (14 atoms, 48 k-points, spin-polarised): 35 s on 16 vCPUs (AMD EPYC).", "HSE06 DFPT permittivity and Born charges with their ground state (14 atoms, 48 k-points, spin-polarised): 30 min on 32 vCPUs (AMD EPYC).", "PBEsol+U single point, 4 runs (14 atoms, spin-polarised): from 6 s (36 k-points, light settings) to 9 s (54 k-points) on 4 vCPUs (AMD EPYC), summing to 30 s.", "PBEsol+U single point (14 atoms, 225 k-points, spin-polarised): 9 s on 16 vCPUs (AMD EPYC).", "PBEsol+U search for the lowest filling of the orbitals, 2 runs (14 atoms, 15 k-points, spin-polarised, light settings): 3 to 11 s each on 4 vCPUs (AMD EPYC).", "PBEsol+U single point with band energies, 2 runs (14 atoms, 225 k-points, spin-polarised): 12 s (bands at 20 k-points) and 19 s (bands at 179 k-points) on 16 vCPUs (AMD EPYC).", "PBEsol+U DFPT permittivity and Born charges with their ground state (14 atoms, 225 k-points, 384-point k-mesh for the field's response in a reduced basis, 800-point k-mesh for the sum of the electric susceptibility, spin-polarised): 6.7 min on 16 vCPUs (AMD EPYC).", "Together these used 56 vCPU-hours."]}}